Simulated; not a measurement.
{"title": "On fluorinated rutile SnO₂(110), with 9.3 F per nm², one Sn atom takes 1 OCH₃ in exchange for the surface's halide", "sort": "ligand exchange", "process": "A model of a step in thermal atomic layer etching. Materials and reagents are varied systematically, so this pair needn't be a known or workable etch.", "surface": "fluorinated rutile SnO₂(110), with 9.3 F per nm². The reacting atom is one of the top Sn atoms, chosen for its bonds to F. It starts with 5 O and 1 F as neighbours, of which 1 F is terminal.", "notation": "Each energy is that of its equation's right side less the left, so it's negative where energy is released. What isn't in square brackets is a gas.", "series": [{"series": "On fluorides and fluorinated surfaces, a metal atom takes 1 OCH₃ in exchange for the surface's halide", "what_changes": "the surface", "here": "fluorinated rutile SnO₂(110), with 9.3 F per nm²"}, {"series": "On fluorinated rutile SnO₂(110), with 9.3 F per nm², one Sn atom takes 1 of an anionic ligand in exchange for the surface's halide", "what_changes": "the ligand", "here": "OCH₃"}, {"series": "On fluorinated rutile SnO₂(110), with 9.3 F per nm², one Sn atom takes one OCH₃ after another", "what_changes": "their number", "here": 1}], "method": {"slab": "The slab was cut from the bulk crystal, with 4 trilayers, of which the lowest 2 are held. Some of the top layer's O were each exchanged for two F, at places that were sought with the learned potential PET-MAD and ranked in r²SCAN+rVV10. Its back has the same ending, which is held too. For this record DFT relaxed all but the 78 held atoms of the slab's 156 (Sn₄₈O₈₄F₂₄), in a periodic cell of 11.71 by 11.71 Å at 70° (1.29 nm²) that is 35 Å high.", "dft": "Plane-wave PAW DFT in our DFT code, with a cutoff of 570 eV (around which the plane waves fade out), the Γ point alone, Gaussian smearing of 0.02 eV and a dipole correction. Each gas is one molecule in a box, at the same cutoff. Structures were converged on r²SCAN+rVV10's own forces, to 0.03 eV/Å unless a doubt says otherwise, by our optimiser, in which a learned potential only chooses the next point. Each energy is then a single point with a search for lower electronic states, magnetic ones included. The values in HSE06-D3(BJ), rev-vdW-DF2, RPBE and ωB97M-V are such single points on r²SCAN+rVV10's structures, and not those methods' own minima or saddles. RPBE has no dispersion term, so can put a state that dispersion binds, as it does a large adsorbed molecule, far too high.", "search": "Each changed surface was searched with the potential PET-MAD-S 1.6, learned from r²SCAN without spin, with D3(BJ) added, in 144 to 768 relaxations from random starts, short hot dynamics, ligands placed anew and hops of anions. Only forms in which every ligand is whole and bonded to the reacting atom, and no other metal atom has moved by over 1.6 Å, were counted. Those counts include a deeper search, from new starts and with more moves of anions, for the surface without its Sn atom and 4 F. The vacancy was also searched without the limit on moves, which gained 0.1 eV at most. Molecules' shapes and spins were searched with the learned potential OrbMol-v2. DFT relaxed the lowest one or few of each, and its own lowest is given. A lower form may exist."}, "known_errors": ["This sort missed our check against the temperatures at which chlorosilanes and TiCl₄ begin to etch fluoride powders, which tests only an order. Over 17 cases, the energy of an atom's whole removal from one flat face in r²SCAN+rVV10 put 28 of 38 like pairs (74%) in the measured order, where the mark was 75% and chance gives 50%. Those cases rest on seven slabs, and no other ligand or sort of surface was tested.", "A search with twice the effort and another seed led DFT to a form of one of the changed surfaces over 0.1 eV lower in 11 of 46 repeated cases (by up to 1.33 eV). Those repeats were made without any deeper search. On halides, slabs with 1.5 to 2.1 times the atoms changed 12 cases' energies by 0.076 eV on average (2.1% of their mean size), and by at most 0.22. VASP, on the same structures and where it found the same total moments, changed 26 cases' energies by 0.035 eV on average (1.3% of their mean size), and by at most 0.18. A finer k-mesh changed 24 cases' energies by 0.007 eV on average (0.2% of their mean size), and by at most 0.08.", "With two or more ligands on the atom, one search alone can miss a far lower form. ", "Molecules and crystals passed our check of the changes between like cases, against measured or tabulated enthalpies, which include the vibrations that these energies lack. r²SCAN+rVV10's mean errors, with their shares of the enthalpies' mean size, were 0.17 eV (5%) for 19 sublimations of halides, 0.10 eV (9%) for 13 gaseous dimers and adducts, 0.31 eV (33%) for 9 gas reactions that each exchange two to four F for Cl (half of it from InF₃ alone) and 0.33 eV (35%) for 4 reactions that form gaseous acetylacetonates. In the first two groups its values mostly lie above the enthalpies. On r²SCAN+rVV10's structures the four shares were 4, 8, 50 and 52% in HSE06-D3(BJ); 11, 10, 39 and 46% in rev-vdW-DF2; 43, 42, 41 and 53% in RPBE; 4, 5, 35 and 24% in ωB97M-V.", "Energies are electronic ones, extrapolated to no smearing, with no zero-point, thermal or entropy terms and no spin–orbit coupling. They hold for this slab and coverage, and the slab's size wasn't varied for this case.", "These are differences between minima. No barrier was calculated, nor any decomposition of the ligands, and each gas is the one written molecule, though some would condense or form larger ones."], "doubts": ["Binding on this face changes with the number of layers. On the bare slab, split water is bound about 0.1 eV (6%) more weakly than with five or six."], "values": [{"quantity": "energy to take up the last ligand from its acid", "definition": "[the starting surface] + CH₃OH → [the surface with 1 OCH₃ on its Sn atom and 1 F fewer] + HF", "eV": {"r²SCAN+rVV10": 0.22, "HSE06-D3(BJ)": 0.17, "rev-vdW-DF2": 0.15, "RPBE": 0.46}, "agreement": "The 3 methods with dispersion agree on the sign, and span 0.07 eV, or 32% of r²SCAN+rVV10's value. RPBE, without dispersion, has the same sign as r²SCAN+rVV10."}, {"quantity": "energy for the atom to leave with its ligands", "definition": "[the surface with 1 OCH₃ on its Sn atom and 1 F fewer] → [the surface without its Sn atom and 4 F] + SnF₃(OCH₃)", "eV": {"r²SCAN+rVV10": 5.96, "HSE06-D3(BJ)": 5.76, "rev-vdW-DF2": 4.71, "RPBE": 2.47}, "agreement": "The 3 methods with dispersion agree on the sign, and span 1.25 eV, or 21% of r²SCAN+rVV10's value. RPBE, without dispersion, has the same sign as r²SCAN+rVV10."}, {"quantity": "energy for the atom to leave as its plain halide", "definition": "[the starting surface] → [the surface without its Sn atom and 4 F] + SnF₄", "eV": {"r²SCAN+rVV10": 5.96, "HSE06-D3(BJ)": 5.73, "rev-vdW-DF2": 4.69, "RPBE": 2.67, "ωB97M-V": 5.98}, "agreement": "The 4 methods with dispersion agree on the sign, and span 1.29 eV, or 22% of r²SCAN+rVV10's value. RPBE, without dispersion, has the same sign as r²SCAN+rVV10."}, {"quantity": "energy of the whole removal from this site", "definition": "[the starting surface] + CH₃OH → [the surface without its Sn atom and 4 F] + SnF₃(OCH₃) + HF", "eV": {"r²SCAN+rVV10": 6.18, "HSE06-D3(BJ)": 5.93, "rev-vdW-DF2": 4.87, "RPBE": 2.93, "ωB97M-V": 6.19}, "agreement": "The 4 methods with dispersion agree on the sign, and span 1.32 eV, or 21% of r²SCAN+rVV10's value. RPBE, without dispersion, has the same sign as r²SCAN+rVV10."}, {"quantity": "energy to take up the last ligand from another reagent", "definition": "[the starting surface] + Si(CH₃)₃(OCH₃) → [the surface with 1 OCH₃ on its Sn atom and 1 F fewer] + SiF(CH₃)₃", "eV": {"r²SCAN+rVV10": -0.33, "HSE06-D3(BJ)": -0.34, "rev-vdW-DF2": -0.35, "RPBE": -0.16}, "agreement": "The 3 methods with dispersion agree on the sign, and span 0.02 eV, or 6% of r²SCAN+rVV10's value. RPBE, without dispersion, has the same sign as r²SCAN+rVV10."}, {"quantity": "energy of the whole removal from this site by that reagent", "definition": "[the starting surface] + Si(CH₃)₃(OCH₃) → [the surface without its Sn atom and 4 F] + SnF₃(OCH₃) + SiF(CH₃)₃", "eV": {"r²SCAN+rVV10": 5.63, "HSE06-D3(BJ)": 5.42, "rev-vdW-DF2": 4.37, "RPBE": 2.31, "ωB97M-V": 5.68}, "agreement": "The 4 methods with dispersion agree on the sign, and span 1.31 eV, or 23% of r²SCAN+rVV10's value. RPBE, without dispersion, has the same sign as r²SCAN+rVV10."}], "notes": ["In the search for the surface with 1 OCH₃ on its Sn atom and 1 F fewer, the learned potential met a form 0.74 eV below its own lowest, in which a ligand broke up or bonded to another atom than a metal's, and which DFT didn't calculate. That form was passed over, so the state may be metastable.", "In RPBE and rev-vdW-DF2 a slab has next to no gap where r²SCAN+rVV10 gives it one, so those values are less sure."], "states": {"about": "All of these are r²SCAN+rVV10's, unless a key names another method. An atom's number is its place in the cell, and a bonded neighbour is any atom within about 1.3 times the sum of the covalent radii. A slab's gap and edges are those of the whole thin slab at its k-points, surface states and underside included, so they aren't the material's own. Where a molecule has no bound empty level, its LUMO is a state of its box. The dipole is the whole cell's, and is positive where its positive end is on top. Numbers differ from state to state. Positions are those of the reacting atom, its ligands and their bonded neighbours, or of the atoms around a vacancy, with the vacuum along +z.", "each": [{"state": "the starting surface", "formula": "Sn₄₈O₈₄F₂₄", "bonded_neighbours_Å": {"Sn139": "F151 1.90, O109 2.09, O123 2.09, O131 2.09, O127 2.09, O121 2.09"}, "bonds_that_tie_it_to_the_surface_Å": {"Sn139": [2.09, 2.09, 2.09, 2.09, 2.09]}, "bader_charges_e": {"Sn139": 2.65}, "gap_eV": {"r²SCAN+rVV10": 2.17, "HSE06-D3(BJ)": 3.29}, "band_edges_from_the_vacuum_eV": {"r²SCAN+rVV10": {"highest_filled": -9.93, "lowest_empty": -7.76}, "HSE06-D3(BJ)": {"highest_filled": -10.93, "lowest_empty": -7.64}}, "dipole_e_Å": -0.01, "positions_Å": "O109 7.16 0.92 16.07; O121 9.24 0.74 18.04; O123 6.62 -1.09 18.04; O127 5.08 1.10 18.04; O131 7.70 2.94 18.04; Sn139 7.16 0.92 18.15; F151 7.16 0.92 20.05"}, {"state": "the surface with 1 OCH₃ on its Sn atom and 1 F fewer", "formula": "Sn₄₈CH₃O₈₅F₂₃", "other_starts_relaxed_by_dft_lie_higher_by_eV": [0.0], "bonded_neighbours_Å": {"Sn139": "O156 1.94, O131 2.10, O127 2.10, O109 2.11, O123 2.11, O121 2.11"}, "bonds_that_tie_it_to_the_surface_Å": {"Sn139": [2.1, 2.1, 2.11, 2.11, 2.11]}, "ligands'_bonds_to_metal_atoms_Å": ["OCH₃: O156–Sn139 1.94"], "rise_from_its_starting_place_Å": 0.04, "bader_charges_e": {"Sn139": 2.58, "O156": -1.15, "sum over the ligands": -0.55}, "gap_eV": {"r²SCAN+rVV10": 0.33, "HSE06-D3(BJ)": 1.31}, "band_edges_from_the_vacuum_eV": {"r²SCAN+rVV10": {"highest_filled": -7.64, "lowest_empty": -7.31}, "HSE06-D3(BJ)": {"highest_filled": -8.51, "lowest_empty": -7.2}}, "dipole_e_Å": 0.31, "positions_Å": "O109 7.17 0.91 16.08; O121 9.25 0.74 18.08; O123 6.62 -1.10 18.08; O127 5.06 1.10 17.99; O131 7.71 2.96 17.99; Sn139 7.15 0.94 18.19; O156 6.99 1.17 20.11; C157 7.59 0.31 21.07; H158 7.31 0.70 22.05; H159 7.21 -0.72 20.99; H160 8.68 0.32 21.00"}, {"state": "CH₃OH", "formula": "CH₄O", "bonded_neighbours_Å": {"H1": "O2 0.96"}, "bader_charges_e": {"H1": 0.56, "O2": -1.11}}, {"state": "HF", "formula": "HF", "bonded_neighbours_Å": {"H1": "F2 0.92"}, "bader_charges_e": {"H1": 0.72, "F2": -0.72}}, {"state": "the surface without its Sn atom and 4 F", "formula": "Sn₄₇O₈₄F₂₀", "other_starts_relaxed_by_dft_lie_higher_by_eV": [0.21, 0.46], "bonded_neighbours_Å": {"O109": "Sn85 1.97, Sn90 1.98", "O121": "Sn135 1.94, Sn143 1.95", "O131": "Sn136 1.94, Sn143 1.95", "O123": "Sn139 1.95, Sn133 1.95", "O127": "Sn139 1.95, Sn134 1.95", "Sn139": "O123 1.95, O127 1.95, O110 2.01, O126 2.16, O129 2.16", "Sn143": "O131 1.95, O121 1.95, O111 2.01, O122 2.11, O132 2.11", "Sn133": "O123 1.95, O128 2.04, O117 2.05, O115 2.06, F144 2.09, F149 2.15"}, "gap_eV": {"r²SCAN+rVV10": 1.68, "HSE06-D3(BJ)": 2.74}, "dipole_e_Å": 1.01, "positions_Å": "O109 7.17 0.92 16.01; O121 9.44 0.78 18.42; O123 6.51 -1.29 18.44; O127 4.86 1.07 18.44; O131 7.81 3.11 18.42; Sn133 7.75 -2.73 18.02; Sn139 4.66 -0.83 18.03; Sn143 9.67 2.67 18.02"}, {"state": "SnF₃(OCH₃)", "formula": "SnCH₃OF₃", "bonded_neighbours_Å": {"Sn1": "F3 1.89, F4 1.90, F2 1.90, O5 1.93"}, "bader_charges_e": {"Sn1": 2.63, "F2": -0.7, "F3": -0.69, "F4": -0.7, "O5": -1.13}, "homo_lumo_gap_eV": {"r²SCAN+rVV10": 4.19, "HSE06-D3(BJ)": 5.44}, "positions_Å": "Sn1 9.58 7.37 7.77; F2 10.76 8.83 7.52; F3 9.93 6.08 6.44; F4 10.03 6.60 9.45; O5 7.73 7.92 7.67; C6 7.28 9.00 8.50; H7 7.33 8.75 9.56; H8 7.85 9.92 8.31; H9 6.24 9.18 8.22"}, {"state": "SnF₄", "formula": "SnF₄", "bonded_neighbours_Å": {"Sn1": "F5 1.88, F4 1.88, F2 1.88, F3 1.88"}, "bader_charges_e": {"Sn1": 2.72, "F5": -0.68}}, {"state": "Si(CH₃)₃(OCH₃)", "formula": "SiC₄H₁₂O", "bonded_neighbours_Å": {"Si1": "O14 1.65, C6 1.86, C10 1.87, C2 1.87"}, "bader_charges_e": {"Si1": 3.05, "C10": -0.73, "O14": -1.42}}, {"state": "SiF(CH₃)₃", "formula": "SiC₃H₉F", "bonded_neighbours_Å": {"Si1": "F2 1.61, C11 1.86, C3 1.86, C7 1.86"}, "bader_charges_e": {"Si1": 3.06, "F2": -0.88, "C11": -0.75}}]}, "run_times": ["r²SCAN+rVV10 relaxation in our DFT code, with the learned potential PET-MAD choosing the steps, 8 runs (151 to 160 atoms): 72 to 251 s each on 16 vCPUs (AMD EPYC, Intel Xeon).", "r²SCAN+rVV10 single point in our DFT code, with a search for lower electronic states, 8 runs (151 to 160 atoms): 98 to 320 s each on 16 vCPUs (AMD EPYC, Intel Xeon).", "search for low forms with the learned potential PET-MAD and D3(BJ), 5 runs (151 to 160 atoms): 2,081 to 5,797 s each on 16 vCPUs (AMD EPYC, Intel Xeon).", "search for low forms with the learned potential PET-MAD and D3(BJ) (156 atoms): 2,001 s on 32 vCPUs (Intel Xeon).", "rev-vdW-DF2 single point in our DFT code, with a search for lower electronic states, 4 runs (151 to 160 atoms): 67 to 394 s each on 16 vCPUs (AMD EPYC, AMD EPYC 9755, Intel Xeon).", "RPBE single point in our DFT code, with a search for lower electronic states, 4 runs (151 to 160 atoms): 55 to 554 s each on 16 vCPUs (AMD EPYC, Intel Xeon).", "HSE06-D3(BJ) single point in our DFT code, with a search for lower electronic states (156 atoms): 15 s on one H200.", "ωB97M-V single point in our DFT code, with a search for lower electronic states (156 atoms): 35 s on one H200.", "HSE06-D3(BJ) single point in our DFT code, with a search for lower electronic states (160 atoms): 22 s on one H100.", "search for a molecule's low forms with the learned potential OrbMol-v2, 6 runs (2 to 18 atoms): 9 to 34 s each on 8 vCPUs (AMD EPYC, Intel Xeon).", "r²SCAN+rVV10 relaxation of a molecule in our DFT code, with the learned potential OrbMol-v2 choosing the steps, 6 runs (2 to 18 atoms): 12 to 58 s each on 16 vCPUs (AMD EPYC, Intel Xeon).", "r²SCAN+rVV10 single point of a molecule in our DFT code, with a search for lower electronic states, 6 runs (2 to 18 atoms): 32 to 68 s each on 8 vCPUs (AMD EPYC, AMD EPYC 9755).", "rev-vdW-DF2 single point of a molecule in our DFT code, with a search for lower electronic states, 6 runs (2 to 18 atoms): 18 to 40 s each on 8 vCPUs (AMD EPYC, AMD EPYC 9755).", "RPBE single point of a molecule in our DFT code, with a search for lower electronic states, 6 runs (2 to 18 atoms): 9 to 20 s each on 8 vCPUs (AMD EPYC, AMD EPYC 9755).", "HSE06-D3(BJ) single point of a molecule in our DFT code, with a search for lower electronic states, 3 runs (2 to 14 atoms): 19 to 38 s each on 8 vCPUs (AMD EPYC).", "ωB97M-V single point of a molecule in our DFT code, with a search for lower electronic states, 2 runs (2 to 6 atoms): 66 to 80 s each on 8 vCPUs (AMD EPYC).", "HSE06-D3(BJ) single point in our DFT code, with a search for lower electronic states, 2 runs (151 atoms): 732 to 964 s each on 16 vCPUs (AMD EPYC, Intel Xeon).", "ωB97M-V single point in our DFT code, with a search for lower electronic states, 2 runs (151 atoms): 1,204 to 1,850 s each on 16 vCPUs (AMD EPYC, Intel Xeon).", "HSE06-D3(BJ) single point of a molecule in our DFT code, with a search for lower electronic states (9 atoms): 14 s on one H100.", "ωB97M-V single point of a molecule in our DFT code, with a search for lower electronic states (9 atoms): 19 s on one H100.", "HSE06-D3(BJ) single point of a molecule in our DFT code, with a search for lower electronic states, 2 runs (5 to 18 atoms): 10 s each on one H200.", "ωB97M-V single point of a molecule in our DFT code, with a search for lower electronic states, 3 runs (5 to 18 atoms): 13 to 20 s each on one H200.", "a run of our DFT code that needed more memory (14 atoms): 55 s on 8 vCPUs (AMD EPYC)."]}